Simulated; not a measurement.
{"formula": "ScHf4Fe5", "space_group": "P4/mmm", "property": "plasma frequency and Fermi velocity", "method": {"name": "r²SCAN", "program": "The DFT code and BoltzTraP2 26.3.1", "known_error": "In our tests on 28 metals, its plasma frequencies missed the measured ones by 13% in the median and were mostly too high, most of all in the magnets Fe and FeSn, at 1.7 and 2.6 times the measured."}, "notes": ["BoltzTraP2 interpolated the bands from 330 irreducible k-points. The sums over the Fermi surface are at 300 K, without spin–orbit coupling. The plasma frequency is Drude's, unscreened. All electrons are taken to have one mean free path λ, which isn't calculated. Correlations that make electrons heavier are left out.", "The remaining notes are on the crystal's structure and ground state.", "r²SCAN puts the magnetic metals Cr, Fe and Co too low in energy beside many of their compounds, so one that has been made can seem unstable, most of all where that element is among its competing phases."], "structure": {"cell": {"a": 3.118, "c": 15.596}, "sites": [["Sc", "1a", 0, 0, 0], ["Hf", "2g", 0, 0, 0.1977], ["Hf", "2g", 0, 0, 0.3994], ["Fe", "1d", 0.5, 0.5, 0.5], ["Fe", "2h", 0.5, 0.5, 0.1046], ["Fe", "2h", 0.5, 0.5, 0.3018]], "relaxed_in": "r²SCAN", "starting_structure": "a calculated one from the Alexandria database"}, "values": {"plasma_frequency_eV": 3.89, "rms_fermi_velocity_1e5_m_per_s": 6.25, "resistivity_times_mean_free_path_1e-16_ohm_m2": 20.6, "lowest_plasma_frequency_eV": 3.26, "highest_plasma_frequency_eV": 4.17, "resistivity_times_mean_free_path_along_best_axis_1e-16_ohm_m2": 17.8, "resistivity_times_mean_free_path_along_worst_axis_1e-16_ohm_m2": 30.1}, "ground_state": {"method": "r²SCAN", "program": "dft", "energy_above_hull_meV_per_atom": 112, "magnetic_order": "none"}, "notes_on_the_results": {"notes": ["The plasma frequency is 4.17 eV in the ab plane and 3.26 along c, with a root mean square of 3.89. On their own k-mesh, these sums have 0.22 states per eV and atom at the Fermi level.", "The resistivity times λ is 17.8 × 10⁻¹⁶ Ω m² in the ab plane and 30.1 along c, with a harmonic mean of 20.6."]}, "run_times": {"this_property": ["r²SCAN single point with band energies (10 atoms, 324 k-points, bands at 63 k-points): 19 s on 4 vCPUs (AMD EPYC).", "r²SCAN single point with band energies, 4 runs (10 atoms, 324 k-points): from 12 s (bands at 144 k-points) to 22 s (bands at 320 k-points) on 16 vCPUs (AMD EPYC), summing to 70 s.", "BoltzTraP2, band interpolation and Boltzmann transport, 3 runs (10 atoms, 7 bands): from 5 s (63 irreducible k-points) to 8 s (330 irreducible k-points) on 4 vCPUs (Intel Xeon), summing to 20 s.", "Together these used 21 vCPU-minutes."]}}